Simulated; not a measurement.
{"formula": "TlAuI2Br6", "space_group": "P-1", "property": "orbital make-up of the electronic states", "method": {"name": "r²SCAN+rVV10, with Löwdin's projections of the states", "program": "our DFT code", "known_error": "In our tests on 61 crystals, our DFT code and VASP agreed within 0.05 eV on a centre and 1 point on a share nine times in ten, but another choice of orbitals often changes a share by 10 to 60% of itself, and typically moves a centre by 0.1 eV, or by 0.3 for an early metal's d and 0.7 for a metal's p."}, "notes": ["Our DFT code projects the states on free atoms' orbitals, made orthogonal by Löwdin's method, and our own script averages over energy, so counts and shares are approximate.", "A shell's centre is the mean energy of the middle 80% of its filled states, over all its element's atoms, and its marks are the means around their 10% and 90% points. Its count includes its share of the bonds, so a formally empty shell has one too.", "The shares of the highest filled and the lowest empty state are means over any states that are degenerate with them. Those within 0.3 eV can differ, since a flatter band nearby can outweigh that state.", "The rest of the states lies in shells that aren't named, such as most elements' outer s, or in no orbital, as between the atoms. Most metals' empty p shells aren't projected on, so their neighbours' counts and shares take in part of that weight.", "These states are calculated without spin–orbit coupling, which would split Au 5d, Br 4p, I 5p and Tl 6p.", "The remaining notes are on the crystal's structure and ground state.", "With spin–orbit coupling a gap in r²SCAN+rVV10 is usually too narrow, so it needn't be nearer the real one than the gap without."], "caution": "The crystal's structure or ground state is in some doubt; see the notes after the results.", "structure": {"cell": {"a": 5.671, "b": 7.11, "c": 9.868, "alpha": 107.18, "beta": 98.3, "gamma": 105.86}, "sites": [["Tl", "1a", 0, 0, 0], ["Au", "1g", 0, 0.5, 0.5], ["I", "2i", 0.3036, 0.7353, 0.1697], ["Br", "2i", 0.18, 0.8149, 0.4434], ["Br", "2i", 0.222, 0.3, 0.3522], ["Br", "2i", 0.3932, 0.6963, 0.9112]], "relaxed_in": "r²SCAN+rVV10", "starting_structure": "a calculated one from the Alexandria database"}, "values": {"filled_shells": {"Tl 6s": {"electrons_per_atom": 2.0, "centre_eV": -3.52, "lower_mark_eV": -4.9, "upper_mark_eV": -0.5}, "Tl 6p": {"electrons_per_atom": 0.8, "centre_eV": null, "lower_mark_eV": null, "upper_mark_eV": -0.9}, "Au 5d": {"electrons_per_atom": 9.2, "centre_eV": -4.25, "lower_mark_eV": -5.9, "upper_mark_eV": -2.1}, "I 5p": {"electrons_per_atom": 4.8, "centre_eV": -1.78, "lower_mark_eV": -4.7, "upper_mark_eV": -0.2}, "Br 4p": {"electrons_per_atom": 5.2, "centre_eV": -2.09, "lower_mark_eV": -4.9, "upper_mark_eV": -0.6}}, "shares_within_0.3_eV_of_the_valence_band_top_percent": {"Br 4p": 46, "I 5p": 46, "Tl 6s": 6, "Au 5d": 1, "Tl 6p": 1, "the rest": 1}, "shares_within_0.3_eV_of_the_conduction_band_bottom_percent": {"Br 4p": 64, "Au 5d": 24, "I 5p": 7, "Tl 6p": 1, "the rest": 4}, "shares_of_the_highest_filled_state_percent": {"Br 4p": 49, "I 5p": 38, "Tl 6s": 10, "Au 5d": 2, "the rest": 1}, "shares_of_the_lowest_empty_state_percent": {"Br 4p": 62, "Au 5d": 25, "I 5p": 8, "Tl 6p": 1, "the rest": 4}}, "ground_state": {"method": "r²SCAN+rVV10", "program": "our DFT code", "energy_above_hull_meV_per_atom": 46, "magnetic_order": "none"}, "notes_on_the_results": {"notes": ["Part of Tl 6p lies far down, among the s bands, which pull its lower mark down to −14.7 eV, and can pull its centre too, which comes out at −4.58 eV, so neither is given as a value.", "Energies are from the valence-band top, and states are counted down to −12 eV, or −17 for Tl 6s, Tl 6p, I 5p and Br 4p. A shell may have gaps between its marks, so its centre is a mean and needn't be a level. Weight in a distant band can pull a mark far out, and the centre too.", "The remaining notes are on the crystal's structure and ground state.", "In our tests on compounds of Rh, Ir, Pd, Pt or Au with oxygen or a halogen, so narrow a gap in r²SCAN+rVV10 was typically 45 to 65% narrower than HSE06's, which may itself be too wide."]}, "run_times": {"this_property": ["Our DFT code, r²SCAN+rVV10 single point with density of states (10 atoms, 120 k-points, 594-point k-mesh for the density of states): 74 s on 16 vCPUs (Intel Xeon)."]}}